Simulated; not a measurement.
{"title": "On GaF₃(01-12) at its fivefold site, AlH(CH₃)₂ hands one H to one Ga atom, and leaves with one of the surface's halogen atoms", "sort": "barrier of a ligand exchange", "process": "A model of a step in thermal atomic layer etching. Materials and reagents are varied systematically, so this pair needn't be a known or workable etch.", "equation": "F* + AlH(CH₃)₂ → H* + AlF(CH₃)₂", "notation": "A star marks what is bound to the surface. Each gas is the one written molecule, though some would condense or form dimers, as those of Al and Ga do strongly.", "surface": "GaF₃(01-12) at its fivefold site. The reacting atom is one of the top Ga atoms, chosen for its low coordination. It starts with 5 F as neighbours, of which no F is terminal. Only paths that hand the ligand to that atom were searched.", "series": [{"series": "On fluorides and fluorinated surfaces, AlH(CH₃)₂ hands one H to a metal atom, and leaves with one of the surface's halogen atoms", "what_changes": "the surface", "here": "GaF₃(01-12) at its fivefold site"}, {"series": "On surfaces of GaF₃, AlH(CH₃)₂ hands one H to a metal atom, and leaves with one of the surface's halogen atoms", "what_changes": "the face or the site", "here": "GaF₃(01-12) at its fivefold site"}, {"series": "On the fivefold site of the (01-12) face of a trifluoride of corner-sharing octahedra, AlH(CH₃)₂ hands one H to a metal atom, and leaves with one of the surface's halogen atoms", "what_changes": "the compound", "here": "GaF₃"}, {"series": "On GaF₃(01-12) at its fivefold site, a reagent hands one H to one Ga atom, and leaves with one of the surface's halogen atoms", "what_changes": "the reagent", "here": "AlH(CH₃)₂"}, {"series": "On GaF₃(01-12) at its fivefold site, Al(CH₃)₂L hands one L to one Ga atom, and leaves with one of the surface's halogen atoms", "what_changes": "the ligand L", "here": "H"}], "method": {"slab": "The slab was cut from the crystal, at r²SCAN+rVV10's lattice, as a stoichiometric and nonpolar one whose ending the learned potential PET-MAD chose. Both its sides were relaxed in r²SCAN+rVV10 before its lowest atoms were held. For this record DFT relaxed all but the 56 held atoms of the slab's 192 (Ga₄₈F₁₄₄), in a periodic cell of 14.21 by 14.21 Å at 86° (2.01 nm²) that is 30 Å high.", "dft": "Plane-wave PAW DFT, with a cutoff of 570 eV (around which the plane waves fade out), the Γ point alone, Gaussian smearing of 0.02 eV and a dipole correction. Each gas is one molecule in a box, at the same cutoff. Structures were converged on r²SCAN+rVV10's own forces, to 0.03 eV/Å unless a doubt says otherwise, by our optimiser, in which a learned potential only chooses the next point. Each energy is then a single point with a search for lower electronic states, magnetic ones included. The values in HSE06-D3(BJ), rev-vdW-DF2, RPBE and ωB97M-V are such single points on r²SCAN+rVV10's structures, and not those methods' own minima or saddles. RPBE has no dispersion term, so can put a state that dispersion binds, as it does a large adsorbed molecule, far too high.", "search": "Paths were searched with the potential PET-MAD (PET-MAD-S 1.6, learned from r²SCAN without spin), with D3(BJ) added. From 16 choices of reacting atoms it relaxed 301 poses with the bonds half made, tried to climb from 61 of them to saddles, and drove the bonds from 20 other starts, and found 41 paths, repeats included. The choices were of these sorts: Al goes to a terminal F that isn't bonded to that Ga atom; Al goes to a bridging F of the same Ga atom; Al goes to a bridging F that isn't bonded to that Ga atom. 7 of the lowest paths were then tried in DFT. The record gives one that runs downhill from the gas if there is one, and otherwise the lowest, preferring those without side reactions. Each saddle has a negative curvature in DFT, and was followed down on both sides. A lower path, or another reaction altogether, may exist. Any barrier between the gas and the path's start wasn't searched for in DFT. Where a path's products lie above its saddle, it was ranked mostly by their energy in the potential.", "zero_point_terms": "They are harmonic, from the vibrations of 17 atoms at and around the reacting bonds, with all the others held.", "warnings": "The optimiser's points go through the program's interface for dynamics, which can warn of a trajectory's energy whenever the search jumps to an unrelated structure. A real change of electronic state at a given structure shows against its single point, and is then listed as a doubt."}, "known_errors": ["This sort missed our check against the temperatures at which chlorosilanes begin to exchange Cl for F on fluoride powders, which tests only an order. Over 14 cases, the path's highest point over the free reagent in r²SCAN+rVV10 put 16 of 22 like pairs (73%) in the measured order, where the mark was 75% and chance gives 50%. No other reagent or sort of surface was tested. Si(CH₃)₄, which doesn't react, lay above SiCl₄ on 5 of the 5 fluorides that have both values, where the mark was 5 of 6. No single step's measured barrier was found.", "A search with twice the effort and another seed led DFT to a highest saddle or a product over 0.1 eV lower in 8 of 28 repeated cases (by up to 1.19 eV), and to another sort of outcome in 3. On bare oxides alone, it found a lower one in 4 of 7. A finer k-mesh changed 14 cases' energies by 0.003 eV on average (0.4% of their mean size), and by at most 0.01.", "Molecules and crystals passed our check of the changes between like cases, against measured or tabulated enthalpies, which include the vibrations that these energies lack. r²SCAN+rVV10's mean errors, with their shares of the enthalpies' mean size, were 0.17 eV (5%) for 19 sublimations of halides, 0.10 eV (9%) for 13 gaseous dimers and adducts, 0.31 eV (33%) for 9 gas reactions that each exchange two to four F for Cl (half of it from InF₃ alone) and 0.33 eV (35%) for 4 reactions that form gaseous acetylacetonates. In the first two groups its values mostly lie above the enthalpies. On r²SCAN+rVV10's structures the four shares were 4, 8, 50 and 52% in HSE06-D3(BJ); 11, 10, 39 and 46% in rev-vdW-DF2; 43, 42, 41 and 53% in RPBE; 4, 5, 35 and 24% in ωB97M-V.", "Energies are electronic ones, extrapolated to no smearing, with no zero-point, thermal or entropy terms and no spin–orbit coupling. They hold for this slab and coverage, and the slab's size wasn't varied for this case.", "No deeper bound state was searched for in this case."], "doubts": ["Some of these results are doubtful; see the notes after them."], "reacting_bonds": {"site_and_mechanism": "Al goes to a bridging F of the same Ga atom", "bonds_to_form": ["H194–Ga44", "Al193–F96"], "bonds_to_break": ["Al193–H194"], "bonds_free_to_break_or_stay": ["F96–Ga44"]}, "outcome": "One saddle was found on the path. The step's largest rise is from the path's end to the products apart.", "values": [{"quantity": "barrier, for a later part of the step"}, {"quantity": "saddle's energy from the gas, for a later part of the step"}, {"quantity": "reverse barrier, for a part of the step"}, {"quantity": "largest rise", "definition": "Each method's own largest rise from one state to a later one, between the reactants and the products, among the states that it calculated. In r²SCAN+rVV10 it's from the path's end to the products apart.", "eV": {"r²SCAN+rVV10": 2.72, "HSE06-D3(BJ)": 2.29, "rev-vdW-DF2": 2.05, "RPBE": 0.79, "ωB97M-V": 2.62}, "agreement": "The slab's 4 methods with dispersion span 0.67 eV, or 25% of r²SCAN+rVV10's value.", "zero_point_term_to_add_eV": {"r²SCAN+rVV10": -0.1}}, {"quantity": "adsorption energy", "definition": "The energy of the adsorbed complex less that of the reactants apart. It's negative where the gas binds. That state is a chemically bound adduct, with Al193–F182 formed. Only places near the reacting sites were searched.", "eV": {"r²SCAN+rVV10": -2.86, "HSE06-D3(BJ)": -2.73, "rev-vdW-DF2": -2.57, "RPBE": -1.75, "ωB97M-V": -2.75}, "agreement": "The slab's 4 methods with dispersion agree on the sign, and span 0.29 eV, or 10% of r²SCAN+rVV10's value. RPBE, without dispersion, has the same sign as r²SCAN+rVV10.", "zero_point_term_to_add_eV": {"r²SCAN+rVV10": 0.1}}, {"quantity": "reaction energy", "definition": "The energy of the products apart less that of the reactants apart. It's negative where the step releases energy. The surface after was relaxed from this path's end, and may not be in its lowest form.", "eV": {"r²SCAN+rVV10": -0.6, "HSE06-D3(BJ)": -0.69, "rev-vdW-DF2": -0.81, "RPBE": -0.96, "ωB97M-V": -0.59}, "agreement": "The slab's 4 methods with dispersion agree on the sign, and span 0.22 eV, or 37% of r²SCAN+rVV10's value. RPBE, without dispersion, has the same sign as r²SCAN+rVV10.", "zero_point_term_to_add_eV": {"r²SCAN+rVV10": 0.03}}, {"quantity": "reaction energy before anything leaves", "definition": "The energy of the path's end less that of the reactants apart.", "eV": {"r²SCAN+rVV10": -3.32, "HSE06-D3(BJ)": -2.97, "rev-vdW-DF2": -2.87, "RPBE": -1.46, "ωB97M-V": -3.21}, "agreement": "The slab's 4 methods with dispersion agree on the sign, and span 0.45 eV, or 14% of r²SCAN+rVV10's value. RPBE, without dispersion, has the same sign as r²SCAN+rVV10.", "zero_point_term_to_add_eV": {"r²SCAN+rVV10": 0.13}}, {"quantity": "desorption energy of what leaves", "definition": "The energy of the products apart less that of the path's end. It includes the surface's relaxation afterwards, and no barrier to it was searched for.", "eV": {"r²SCAN+rVV10": 2.72, "HSE06-D3(BJ)": 2.29, "rev-vdW-DF2": 2.05, "RPBE": 0.5, "ωB97M-V": 2.62}, "agreement": "The slab's 4 methods with dispersion agree on the sign, and span 0.67 eV, or 25% of r²SCAN+rVV10's value. RPBE, without dispersion, has the same sign as r²SCAN+rVV10.", "zero_point_term_to_add_eV": {"r²SCAN+rVV10": -0.1}}], "notes": ["In the potential, 3 of the 41 paths that were found reached the product with no saddle.", "The potential also found a route to the products apart with no saddle, whose top it puts at -0.8 eV, so the gas may be able to leave without crossing this one.", "No rate is given, since the barrier or the vibrations that were calculated don't support one."], "states": {"about": "All of these are r²SCAN+rVV10's, unless a key names another method. An atom's number is its place in the cell, and a bonded neighbour is any atom within about 1.3 times the sum of the covalent radii, which at a saddle can be a mere contact. Energies count from the surface before the step, with any arriving gas far away. An imaginary wavenumber is from DFT's curvature along a direction that the optimiser's model gave, so its size is a lower limit. Stiff vibrations are the harmonic ones above 1300 cm⁻¹, of the atoms around the reacting bonds alone. A slab's gap and edges are those of the whole thin slab at its k-points, surface states and underside included, so they aren't the material's own. Where a molecule has no bound empty level, its LUMO is a state of its box. The dipole is the whole cell's, and is positive where its positive end is on top.", "in_order": [{"state": "the surface before the step", "is": "a minimum", "lengths_Å": {"F96–Ga44": 1.84}, "bonded_neighbours_Å": {"Ga44": "F173 1.83, F96 1.84, F172 1.84, F171 1.85, F175 1.85", "F96": "Ga44 1.84, Ga15 1.92"}, "bader_charges_e": {"Ga44": 2.23, "F96": -0.74}, "gap_eV": {"r²SCAN+rVV10": 4.49, "HSE06-D3(BJ)": 6.03}, "band_edges_from_the_vacuum_eV": {"r²SCAN+rVV10": {"highest_filled": -10.25, "lowest_empty": -5.76}, "HSE06-D3(BJ)": {"highest_filled": -11.43, "lowest_empty": -5.4}}, "dipole_e_Å": 0.0}, {"state": "the arriving gas", "is": "a molecule of AlC₂H₇", "lengths_Å": {"Al193–H194": 1.59}, "bonded_neighbours_Å": {"Al193": "H194 1.59, C199 1.95, C195 1.95", "H194": "Al193 1.59"}, "bader_charges_e": {"Al193": 2.32, "H194": -0.77}, "homo_lumo_gap_eV": {"r²SCAN+rVV10": 5.52, "HSE06-D3(BJ)": 6.16}}, {"state": "the adsorbed complex", "is": "a minimum off the path, the lowest that was found with the gas whole, which may lie at another site", "energy_eV": -2.86, "lengths_Å": {"Al193–H194": 1.81, "Al193–F182": 1.83, "H194–Ga44": 1.61}, "bonded_neighbours_Å": {"Ga44": "H194 1.61, F96 1.89, F172 1.91, F175 1.92, F173 1.93, F171 1.97", "F182": "Al193 1.83, Ga46 1.87", "Al193": "H194 1.81, F182 1.83, C199 1.93, C195 1.94", "H194": "Ga44 1.61, Al193 1.81"}, "bader_charges_e": {"Ga44": 2.06, "F182": -0.84, "Al193": 2.4, "H194": -0.57, "sum over the atoms from the gas": 0.37}, "gap_eV": {"r²SCAN+rVV10": 2.21, "HSE06-D3(BJ)": 3.2}, "dipole_e_Å": 0.6, "other_bonds_since_the_reactants": "F182–Al193 formed"}, {"state": "the path's start", "is": "a minimum", "energy_eV": -2.87, "lengths_Å": {"H194–Ga44": 1.53, "Al193–F96": 2.9, "Al193–H194": 3.37, "F96–Ga44": 1.99}, "bonded_neighbours_Å": {"Ga44": "H194 1.53, F171 1.93, F172 1.93, F173 1.98, F96 1.99, F175 2.02", "F96": "Ga15 1.83, Ga44 1.99", "Al193": "F183 1.85, F177 1.86, C195 1.93, C199 1.97", "H194": "Ga44 1.53"}, "bader_charges_e": {"Ga44": 1.9, "F96": -0.77, "Al193": 2.47, "H194": -0.33, "sum over the atoms from the gas": 0.71}, "gap_eV": {"r²SCAN+rVV10": 2.69, "HSE06-D3(BJ)": 3.72}, "dipole_e_Å": 0.87, "other_bonds_since_the_reactants": "F177–Al193 and F183–Al193 formed"}, {"state": "the saddle", "is": "a saddle", "energy_eV": -2.86, "lengths_Å": {"H194–Ga44": 1.53, "Al193–F96": 2.62, "Al193–H194": 3.29, "F96–Ga44": 2.03}, "angles_deg": {"Al193–H194–Ga44": 101, "F96–Ga44–H194": 94, "H194–Al193–F96": 51, "Ga44–F96–Al193": 113}, "imaginary_wavenumber_per_cm": 53, "bonded_neighbours_Å": {"Ga44": "H194 1.53, F171 1.93, F172 1.94, F173 1.97, F175 2.02, F96 2.03", "F96": "Ga15 1.85, Ga44 2.03", "Al193": "F183 1.87, F177 1.89, C195 1.93, C199 1.98", "H194": "Ga44 1.53"}, "bader_charges_e": {"Ga44": 1.89, "F96": -0.78, "Al193": 2.47, "H194": -0.32}, "gap_eV": {"r²SCAN+rVV10": 2.68, "HSE06-D3(BJ)": 3.71}, "dipole_e_Å": 0.84, "other_bonds_since_the_reactants": "F177–Al193 and F183–Al193 formed"}, {"state": "the path's end", "is": "a minimum", "energy_eV": -3.32, "lengths_Å": {"H194–Ga44": 1.52, "Al193–F96": 1.86, "Al193–H194": 3.0, "F96–Ga44": 2.32}, "bonded_neighbours_Å": {"Ga44": "H194 1.52, F171 1.88, F173 1.93, F172 1.93, F175 2.00, F96 2.32", "F96": "Al193 1.86, Ga15 1.97, Ga44 2.32", "Al193": "F183 1.85, F96 1.86, F177 1.93, C195 1.92, C199 2.20", "H194": "Ga44 1.52"}, "bader_charges_e": {"Ga44": 1.87, "F96": -0.84, "Al193": 2.52, "H194": -0.31}, "gap_eV": {"r²SCAN+rVV10": 3.32, "HSE06-D3(BJ)": 4.4}, "dipole_e_Å": 0.97, "other_bonds_since_the_reactants": "Ga16–C199, F177–Al193 and F183–Al193 formed"}, {"state": "the surface after the step", "is": "a minimum", "lengths_Å": {"H194–Ga44": 1.6}, "stiff_vibrations_per_cm": [1804], "bonded_neighbours_Å": {"Ga44": "H194 1.60, F173 1.86, F171 1.87, F172 1.89, F175 1.90", "H194": "Ga44 1.60, Ga15 1.94"}, "bader_charges_e": {"Ga44": 1.99, "H194": -0.4}, "gap_eV": {"r²SCAN+rVV10": 4.45, "HSE06-D3(BJ)": 5.88}, "band_edges_from_the_vacuum_eV": {"r²SCAN+rVV10": {"highest_filled": -10.14, "lowest_empty": -5.69}, "HSE06-D3(BJ)": {"highest_filled": -11.21, "lowest_empty": -5.32}}, "dipole_e_Å": 0.05, "other_bonds_since_the_reactants": "Ga15–H194 formed"}, {"state": "the leaving gas", "is": "a molecule of AlC₂H₆F", "lengths_Å": {"Al193–F96": 1.66}, "bonded_neighbours_Å": {"F96": "Al193 1.66", "Al193": "F96 1.66, C199 1.94, C195 1.94"}, "bader_charges_e": {"F96": -0.89, "Al193": 2.41}, "homo_lumo_gap_eV": {"r²SCAN+rVV10": 6.15, "HSE06-D3(BJ)": 6.7}}]}, "structures": {"about": "Positions in Å of the reacting groups and the atoms that hold them, with the vacuum along +z. The minima and saddles are r²SCAN+rVV10's. The slab is periodic in its plane, so two bonded atoms may be printed a cell apart.", "the path's start": "Ga15 -2.25 7.60 15.15; Ga16 -2.64 4.10 14.76; Ga44 1.42 7.71 14.97; F96 -0.48 7.13 15.06; F171 3.13 8.21 14.23; F172 0.91 9.55 15.28; F173 0.80 8.08 13.13; F175 1.62 5.84 14.25; F177 -1.92 7.24 17.00; F183 0.44 5.04 16.57; Al193 -0.94 5.76 17.57; H194 1.80 7.36 16.41; C195 -0.09 6.42 19.17; H196 0.55 7.28 18.95; H197 -0.82 6.74 19.91; H198 0.54 5.66 19.64; C199 -2.17 4.22 17.39; H200 -3.24 4.43 17.42; H201 -1.95 3.48 16.58; H202 -1.99 3.54 18.23", "the saddle": "Ga15 -2.27 7.64 15.13; Ga16 -2.63 4.12 14.76; Ga44 1.42 7.71 14.97; F96 -0.50 7.10 15.18; F171 3.12 8.22 14.22; F172 0.91 9.55 15.29; F173 0.76 8.06 13.15; F175 1.61 5.84 14.24; F177 -2.05 7.32 16.98; F183 0.48 5.02 16.56; Al193 -0.92 5.88 17.45; H194 1.82 7.36 16.41; C195 -0.04 6.62 18.99; H196 0.42 7.58 18.76; H197 -0.74 6.80 19.81; H198 0.75 5.97 19.37; C199 -2.14 4.32 17.36; H200 -3.21 4.51 17.41; H201 -1.96 3.53 16.59; H202 -1.91 3.69 18.23", "the path's end": "Ga15 -2.44 7.70 15.05; Ga16 -2.54 4.18 14.97; Ga44 1.47 7.72 14.93; F96 -0.66 6.95 15.41; F171 3.11 8.25 14.19; F172 0.90 9.53 15.29; F173 0.70 8.01 13.19; F175 1.63 5.85 14.22; F177 -2.39 7.31 16.90; F183 0.48 4.97 16.49; Al193 -0.94 6.04 17.02; H194 1.70 7.33 16.39; C195 -0.37 6.52 18.79; H196 0.18 7.46 18.78; H197 -1.22 6.65 19.46; H198 0.29 5.76 19.23; C199 -2.21 4.25 16.99; H200 -2.91 4.86 17.57; H201 -2.70 3.26 17.04; H202 -1.31 3.98 17.57"}, "notes_on_the_results": {"doubts": ["At the path's start Al193–H194 parted already. No saddle was located for that, and one may lie higher.", "Another proposed path, which might be lower, came to nothing in DFT. It reacted in another way first.", "One of the potential's lowest adsorbed complexes reacted as DFT relaxed it, by this step or another, so there may be a way with no barrier.", "The highest saddle lies 0.9 eV above the top of the potential's best path. Either the potential is that far off here, or DFT has lost a lower route."]}, "run_times": ["search for a molecule's low forms with the learned potential OrbMol-v2, 2 runs (10 atoms): 14 to 18 s each on 8 vCPUs (AMD EPYC, Intel Xeon).", "search for the step's paths with the learned potential PET-MAD and D3(BJ) (202 atoms): 10,301 s on 16 vCPUs (AMD EPYC).", "r²SCAN+rVV10 relaxation, with the learned potential PET-MAD choosing the steps, 8 runs (192 to 202 atoms): 59 to 754 s each on 16 vCPUs (AMD EPYC, Intel Xeon).", "r²SCAN+rVV10 single point, with a search for lower electronic states, 11 runs (192 to 202 atoms): 106 to 512 s each on 16 vCPUs (AMD EPYC, Intel Xeon, Intel Xeon 6975P-C).", "r²SCAN+rVV10 relaxation of a molecule in the DFT code, with the learned potential PET-MAD choosing the steps, 3 runs (10 atoms): 21 to 108 s each on 8 vCPUs (AMD EPYC, Intel Xeon).", "r²SCAN+rVV10 single point of a molecule in the DFT code, with a search for lower electronic states, 5 runs (10 atoms): 26 to 161 s each on 8 vCPUs (AMD EPYC, Intel Xeon).", "r²SCAN+rVV10 search for saddles and their ends in the DFT code, with the learned potential PET-MAD choosing the steps, 3 runs (202 atoms): 2,244 to 9,645 s each on 16 vCPUs (AMD EPYC, Intel Xeon).", "rev-vdW-DF2 single point of a molecule in the DFT code, with a search for lower electronic states, 4 runs (10 atoms): 22 to 37 s each on 8 vCPUs (AMD EPYC).", "RPBE single point of a molecule in the DFT code, with a search for lower electronic states, 4 runs (10 atoms): 12 to 24 s each on 8 vCPUs (AMD EPYC, AMD EPYC 9755).", "HSE06-D3(BJ) single point of a molecule in the DFT code, with a search for lower electronic states, 4 runs (10 atoms): 26 to 53 s each on 8 vCPUs (AMD EPYC, AMD EPYC 9755).", "ωB97M-V single point of a molecule in the DFT code, with a search for lower electronic states, 3 runs (10 atoms): 65 to 128 s each on 8 vCPUs (AMD EPYC).", "rev-vdW-DF2 single point, with a search for lower electronic states, 3 runs (192 to 202 atoms): 71 to 171 s each on 16 vCPUs (AMD EPYC, Intel Xeon).", "RPBE single point, with a search for lower electronic states, 3 runs (192 to 202 atoms): 50 to 272 s each on 16 vCPUs (AMD EPYC, Intel Xeon).", "HSE06-D3(BJ) single point, with a search for lower electronic states (192 atoms): 21 s on one H200.", "ωB97M-V single point, with a search for lower electronic states (192 atoms): 58 s on one H200.", "rev-vdW-DF2 single points on 4 structures in the DFT code, with a search for lower electronic states (202 atoms): 931 s on 16 vCPUs (Intel Xeon 6975P-C).", "RPBE single points on 4 structures in the DFT code, with a search for lower electronic states (202 atoms): 1,214 s on 16 vCPUs (Intel Xeon).", "HSE06-D3(BJ) single points on 4 structures in the DFT code, with a search for lower electronic states (202 atoms): 108 s on one H100.", "ωB97M-V single points on 4 structures in the DFT code, with a search for lower electronic states (202 atoms): 273 s on one H100.", "r²SCAN+rVV10 force constants by finite differences in the DFT code, 6 runs (192 to 202 atoms): 912 to 4,456 s each on 16 vCPUs (AMD EPYC, Intel Xeon 6975P-C).", "r²SCAN+rVV10 force constants by finite differences in the DFT code, 2 runs (10 atoms): 242 to 249 s each on 8 vCPUs (AMD EPYC).", "HSE06-D3(BJ) single point, with a search for lower electronic states (202 atoms): 27 s on one H100.", "ωB97M-V single point, with a search for lower electronic states (202 atoms): 68 s on one H100.", "search for low forms with the learned potential PET-MAD and D3(BJ) (192 atoms): 2,968 s on 16 vCPUs (AMD EPYC).", "HSE06-D3(BJ) single point, with a search for lower electronic states (192 atoms): 1,474 s on 16 vCPUs (Intel Xeon).", "a run of the DFT code that needed more memory (192 atoms): 707 s on 16 vCPUs (AMD EPYC).", "ωB97M-V single point, with a search for lower electronic states (192 atoms): 2,186 s on 32 vCPUs (Intel Xeon).", "r²SCAN+rVV10 relaxation of a molecule in the DFT code, with the learned potential OrbMol-v2 choosing the steps, 2 runs (10 atoms): 28 to 42 s each on 16 vCPUs (AMD EPYC).", "a run of the DFT code that needed more memory (10 atoms): 49 s on 8 vCPUs (AMD EPYC).", "ωB97M-V single point of a molecule in the DFT code, with a search for lower electronic states (10 atoms): 19 s on one H200."]}